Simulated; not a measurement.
{"formula": "LiInGeO4", "space_group": "Pnma", "property": "electric field gradients and quadrupole couplings", "method": {"name": "r²SCAN", "program": "dft", "known_error": "In our tests on 74 crystals, 83 quadrupole couplings of various elements lay typically 10% from the measured ones, and within 25% four times in five, though small ones can be far off."}, "notes": ["The gradients are for atoms at rest. Vzz is the tensor's principal value of largest size. A coupling is the size of eQVzz/h, for the isotope's tabulated quadrupole moment Q (Stone, IAEA, INDC(NDS)-0833, 2021). A site's number counts its element's sites in the structure's order.", "Spin–orbit coupling is left out, which can move the gradients at and beside In. In our tests it moved some heavy elements' by next to nothing, and Bi's in Bi₂Se₃ by over half.", "The remaining notes are on the crystal's structure and ground state.", "The gap in r²SCAN is typically 20 to 30% too narrow, by our tests."], "caution": "Some of these results are doubtful; see the notes after them.", "structure": {"cell": {"a": 10.738, "b": 6.088, "c": 4.999}, "sites": [["Li", "4a", 0, 0, 0], ["In", "4c", 0.2282, 0.25, 0.4912], ["Ge", "4c", 0.4135, 0.25, 0.9395], ["O", "4c", 0.0599, 0.25, 0.712], ["O", "4c", 0.4064, 0.25, 0.2847], ["O", "8d", 0.166, 0.5317, 0.2721]], "relaxed_in": "r²SCAN", "starting_structure": "a calculated one from the Materials Project"}, "values": {"sites": {"Li": {"Vzz_1e21_V_per_m2": 0.099, "asymmetry": 0.99, "isotope": "7Li", "quadrupole_coupling_size_MHz": 0.095, "highest_NQR_line_MHz": 0.055}, "In": {"Vzz_1e21_V_per_m2": 5.97, "asymmetry": 0.69, "Vzz_axis": "at 76° to its shortest bond (to O)", "isotope": "115In", "quadrupole_coupling_size_MHz": 111, "highest_NQR_line_MHz": 17.8}, "Ge": {"Vzz_1e21_V_per_m2": -6.51, "asymmetry": 0.85, "isotope": "73Ge", "quadrupole_coupling_size_MHz": 30.8, "highest_NQR_line_MHz": 4.82}, "O1": {"Vzz_1e21_V_per_m2": 9.11, "asymmetry": 0.6, "isotope": "17O", "quadrupole_coupling_size_MHz": 5.64, "highest_NQR_line_MHz": 1.59}, "O2": {"Vzz_1e21_V_per_m2": 9.91, "asymmetry": 0.59, "isotope": "17O", "quadrupole_coupling_size_MHz": 6.14, "highest_NQR_line_MHz": 1.74}, "O3": {"Vzz_1e21_V_per_m2": -7.1, "asymmetry": 0.94, "isotope": "17O", "quadrupole_coupling_size_MHz": 4.4, "highest_NQR_line_MHz": 1.17}}}, "ground_state": {"method": "r²SCAN", "program": "dft", "energy_above_hull_meV_per_atom": 0, "magnetic_order": "none"}, "notes_on_the_results": {"notes": ["By Löwdin's projections, In's p orbital along the axis of Vzz holds 0.35 electrons, and the two across it 0.39 each on average. These counts move charge from anions to cations, so they compare only between sites with like neighbours, and to about 0.03 electron. In our tests an imbalance of under 0.2 electron followed the gradient poorly.", "Where the asymmetry is near 1, Vzz's sign and axis say little."]}, "run_times": {"this_property": ["r²SCAN single point with electric field gradients (28 atoms, 120 k-points): 8 s on 16 vCPUs (AMD EPYC).", "r²SCAN single point (28 atoms, 120 k-points): 11 s on 16 vCPUs (AMD EPYC).", "Together these used 5.1 vCPU-minutes."]}}